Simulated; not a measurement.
{"formula": "Pr2(HPO3)3·H2O", "space_group": "P2_1/c", "property": "point defect", "of": {"defect": "Ca on Pr's site", "site": ["Pr", "4e", 0.0903, 0.2129, 0.4619]}, "method": {"name": "HSE06 supercell at one k-point, with the atoms held where r²SCAN left them after a search in PBEsol, and corrected for its size", "program": "VASP 6.6.1, with our DFT code for the band gap and the permittivities, and pydefect 0.10.1 for the correction", "known_error": "Only two deep acceptors' levels were checked, which were 0.06 and 0.13 eV deeper than measured; it binds localised holes less deeply than our study in r²SCAN, by up to 2 eV in the widest gaps."}, "notes": ["Charges from +1 to −1 were calculated, in a supercell of 160 atoms whose images lie 12.6 Å apart. There, at one mean-value k-point, away from Γ, VASP relaxed nine defect structures with PBEsol, and then, with r²SCAN, the best at each charge that the defect held. A relaxation stops, often at its first step in the second functional, once it is predicted to gain under 4 meV more in the first or 8 meV in the second, and that gain is counted. One that runs out of steps may have up to 50 meV left. The size correction (after Kumagai and Oba) uses a static permittivity of 6.5 to 7.5 by axis. Of two sites it is on the one that is lowest at a charge of −1, by 0.17 eV in PBEsol. Its other charges were started only there, and on another site its levels may differ.", "Only the nearest neighbours are listed, so longer bonds may be left out.", "The remaining notes are on the crystal's structure and ground state.", "Pr is calculated as trivalent, with its 4f electrons held in the core, so their moment and levels are left out. Its PAW file is pslibrary's, regenerated with an added f projector that was set by agreement with VASP.", "The gap in r²SCAN is usually too narrow, but the 4f levels that are left out, above all Pr's and Tb's, can really lie inside a wide gap, and make the real one narrower still."], "caution": "Some of these results are doubtful; see the notes after them.", "structure": {"cell": {"a": 9.634, "b": 8.048, "c": 13.611, "beta": 113.51}, "sites": [["Pr", "4e", 0.0903, 0.2129, 0.4619], ["Pr", "4e", 0.317, 0.0791, 0.2676], ["H", "4e", 0.1439, 0.7453, 0.3339], ["H", "4e", 0.2784, 0.0713, 0.8298], ["H", "4e", 0.3053, 0.7294, 0.5213], ["H", "4e", 0.3603, 0.0307, 0.7515], ["H", "4e", 0.5026, 0.6077, 0.4794], ["P", "4e", 0.0446, 0.6159, 0.3289], ["P", "4e", 0.2678, 0.6953, 0.1001], ["P", "4e", 0.4447, 0.2489, 0.0542], ["O", "4e", 0.0571, 0.1682, 0.1142], ["O", "4e", 0.0609, 0.0885, 0.2895], ["O", "4e", 0.1398, 0.0362, 0.8797], ["O", "4e", 0.1444, 0.5641, 0.0446], ["O", "4e", 0.1924, 0.6718, 0.6435], ["O", "4e", 0.3362, 0.1894, 0.1052], ["O", "4e", 0.3447, 0.1165, 0.7973], ["O", "4e", 0.3431, 0.1557, 0.4529], ["O", "4e", 0.4115, 0.6185, 0.181], ["O", "4e", 0.4179, 0.6597, 0.8707]], "relaxed_in": "r²SCAN", "starting_structure": "a measured one from the Crystallography Open Database"}, "values": {"host_band_gap_eV": 7.43, "stable_charges": [0, -1], "further_charges_may_be_stable": true, "transition_levels": [{"charges": "0/-1", "above_valence_band_eV": 0.87, "below_conduction_band_eV": 6.56}]}, "ground_state": {"method": "r²SCAN", "program": "our DFT code", "energy_above_hull_meV_per_atom": 29, "magnetic_order_without_4f_moments": "none"}, "notes_on_the_results": {"notes": ["VASP then ran HSE06 on two of the defect's structures and on the perfect cell, with the atoms held. Those are the states that were stable in r²SCAN or might become so, and the hybrid hasn't tested any other charge. The valence-band top is the perfect cell's highest level, moved by r²SCAN's step from its k-point to the true top, and the gap of 7.4 eV is HSE06's by our DFT code. The 4f electrons of Pr are held in the core, so any band edge, level or trapping that they would bring is left out.", "As the Fermi level rises through the gap, the defect's charge goes from 0 to −1. (0/−1) lies 0.87 eV above the valence-band top and 6.56 eV below the conduction-band bottom. No positive state was found to be stable in the gap (but no starting structure put a second hole into the first one's distortion).", "Counting from the valence-band top, the study from r²SCAN's energies, in the same gap, has (0/−1) at 1.77 eV. That study's energy at a charge of 0 isn't plain r²SCAN's, whose self-interaction tends to spread a carrier. The trapped hole's energy is taken from its orbital, as calculated in the same structure without that carrier.", "At a charge of −1, it has 7 O at 2.40 to 2.53 Å, where Pr had 8 O at 2.42 to 2.69 Å. At a charge of 0, with one unpaired electron and 84% of the atoms' spin on two O, it has 8 O at 2.35 to 2.84 Å, where Pr had 8 O at 2.42 to 2.69 Å.", "With self-interaction taken out, the study in r²SCAN traps a hole 1.77 eV from the valence-band top, at a charge of 0. Methods can differ by half an eV or more on such a carrier, even on one structure.", "HSE06 often makes so wide a gap too narrow, by a few tenths of an eV or, in the widest, by over 2 eV, so levels may lie further from one edge or both than is given, and one just inside the true gap may be missed."]}, "run_times": {"this_property": ["Our DFT code, r²SCAN single point (80 atoms, 12 k-points): 16 s on 16 vCPUs (Intel Xeon).", "Our DFT code, HSE06 single point with band energies (80 atoms, 9 k-points, bands at 2 k-points): 4.7 min on 32 vCPUs (Intel Xeon).", "Our DFT code, r²SCAN single point with band energies (80 atoms, 24 k-points, bands at 4 k-points): 43 s on 16 vCPUs (Intel Xeon).", "Our DFT code, r²SCAN DFPT Γ-point phonons, permittivity and Born charges with their ground state (80 atoms, 12 k-points): 75 min on 16 vCPUs (AMD EPYC).", "pydefect, finite-size charge corrections, 16 runs: 2 to 4 s each on 4 vCPUs (AMD EPYC), summing to 45 s.", "Its runs, timed or not, include those on the perfect crystal, and the semilocal search for the defect's structures."]}}